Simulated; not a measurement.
{"formula": "YInO3", "space_group": "P6_3cm", "property": "Pockels effect", "method": {"name": "r²SCAN perturbation theory for χ⁽²⁾, the Raman tensors, the Born charges and the vibrations at Γ, in a clamped cell at 0 K and at low optical frequency", "program": "The DFT code, with our own scripts for combining those by Veithen, Gonze and Ghosez's formula", "known_error": "In our tests on ten bulk crystals with gaps over 1.5 eV in r²SCAN, a main entry was typically 16% from the measured one and 0.6 to 1.3 times it, but three or four times off against films of AlN and GaN, and other entries were rougher."}, "notes": ["r is in Voigt's notation, with x along a and z along c. Symmetry gives the entries that aren't listed, and all change sign in the inverted crystal.", "Each largest value is over all polarisations of the light and directions of the field. The field's sense, which isn't given, is the one that makes r positive, and its parts' signs follow that.", "A field E changes the refractive index n by −n³rE/2.", "The remaining notes are on the crystal's structure and ground state.", "The gap in r²SCAN is typically 20 to 30% too narrow, by our tests."], "caution": "The crystal's structure or ground state is in some doubt; see the notes after the results.", "values": {"largest_r_pm_per_V": 1.28, "largest_n3r_pm_per_V": 10.7, "largest_n3r_over_the_permittivity_along_the_field_pm_per_V": 0.86, "of_the_largest_r": {"light_polarised": "along c", "field": "along c", "electrons_part_pm_per_V": 0.09, "ions_part_pm_per_V": 1.18, "clamped_permittivity_along_the_field": 12.5, "vibrations_that_give_most": [{"frequency_cm-1": 214, "part_pm_per_V": 1.37, "kinetic_energy": "70% on O and 25% on Y"}, {"frequency_cm-1": 248, "part_pm_per_V": -0.61, "kinetic_energy": "56% on O, 33% on Y and 11% on In"}, {"frequency_cm-1": 157, "part_pm_per_V": 0.51, "kinetic_energy": "95% on Y"}]}, "r_pm_per_V": {"r33": -1.28, "r51": 0.66, "r13": 0.12}, "electrons_parts_pm_per_V": {"r33": -0.09, "r51": 0.19, "r13": 0.19}, "ions_parts_pm_per_V": {"r33": -1.18, "r51": 0.47, "r13": -0.07}, "refractive_indices_for_light_polarised": {"across c": 2.004, "along c": 2.033}}, "structure": {"cell": {"a": 6.288, "c": 12.27}, "sites": [["Y", "2a", 0, 0, 0], ["Y", "4b", "1/3", "2/3", 0.0357], ["In", "6c", 0.3334, 0, 0.2703], ["O", "2a", 0, 0, 0.3023], ["O", "4b", "1/3", "2/3", 0.2422], ["O", "6c", 0.3059, 0, 0.0991], ["O", "6c", 0.3623, 0, 0.4397]], "relaxed_in": "r²SCAN", "starting_structure": "a measured one from the Crystallography Open Database"}, "ground_state": {"method": "r²SCAN", "program": "dft", "energy_above_hull_meV_per_atom": 4, "magnetic_order": "none"}, "notes_on_the_results": {"notes": ["The electrons' response keeps r²SCAN's own gap, which is about 2.7 eV on its k-mesh, though a mesh can miss the band edges. The cell is clamped, as above its acoustic resonances, so the part that a piezoelectric strain adds is left out.", "The product n³r is largest for about the same light and field as r.", "The ratio of n³r to the clamped permittivity along the field is largest for about the same light and field as r.", "The remaining notes are on the crystal's structure and ground state.", "Learned potentials relaxed some other structures of this formula and put them higher, and DFT didn't calculate them, so one may still be lower."]}, "run_times": {"this_property": ["r²SCAN DFPT Raman tensors and χ⁽²⁾ with their ground state (30 atoms, 32 k-points, 144-point k-mesh for the field's response in a reduced basis): 1.8 h on 16 vCPUs (AMD EPYC).", "r²SCAN DFPT Γ-point phonons, permittivity and Born charges with their ground state (30 atoms, 75 k-points, 144-point k-mesh for the field's response in a reduced basis): 40 min on 16 vCPUs (AMD EPYC).", "Together these used 40 vCPU-hours."]}}